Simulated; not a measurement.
{"material": "amorphous Si₄O₅N₂", "defect": "N vacancy", "method": "These results are calculated by density functional theory, in the hybrid HSE06 unless a key names another functional. The film is modelled by 6 periodic cells, with no surface, which were chosen from 32 for a low energy, a wide gap and few dangling bonds. First learned NEP potentials quenched them from the melt at about 4 K/ps and a chosen density, with springs against gas molecules, and the learned PET-MAD-S 1.6 annealed those. r²SCAN then aged each by keeping whichever of over 100 local disturbances lowered it, and r²SCAN+rVV10 relaxed it to zero stress. Plain r²SCAN then relaxed its atoms once more. Each site is a random N atom of a cell. The film only relaxes about the defect, and isn't melted or annealed with it. The search can move the defect by a bond or more, and to another place at each charge. Our plane-wave PAW DFT code relaxed each charge at fixed volume and spin, first in r²SCAN (500 eV) from distorted starts and from the neighbouring charges' structures, and then in HSE06 (450 eV) from the best of those, at the k-point (¼, ¼, ¼), with Γ too for the band edges. Spin–orbit coupling and zero-point motion are left out. Charged cells have Kumagai and Oba's correction, and vertical levels that of Gake et al., both in our own code, with the film's dielectric constants from perturbation theory in r²SCAN, at Γ in one to three of its cells.", "known_error": "In our tests, mostly on vacancies, H and main-group guests in oxides and nitrides, a site's thermodynamic level in HSE06 moved by 0.05 eV in VASP at the same structures (root mean square), by 0.2 in a cell four times as large, and by 0.2 with 60% more starts, which moved a mean of six sites by 0.1. Most hardly moved, and a few by 1 eV or more. Those starts moved HSE06's vertical levels by 0.4 eV, and formation energies in both HSE06 and r²SCAN by 0.2, apart from two sites in Si₃N₄. Where we compared them, HSE06's gaps of such cells lay from about 1.5 eV under measured ones (SiO₂ and AlN) to about 1 over (Nb₂O₅), so whether a level near an edge is in a real film's gap isn't settled.", "check_against_measurements": "We found no measured level of an identified defect in an amorphous nitride. In HSE06, eleven vertical levels in amorphous oxides were 0.9 eV from measured absorption, photoemission and detrapping energies (root mean square), which misses our bar of 0.6, though an absorption also has the attraction that these leave out. The error in a change was 1.2 eV, against 2.1 for predicting none. HSE06's thermodynamic levels in two silicate glasses failed against redox potentials in melts: under 80% of pairs were in order, and changes were worse than predicting none. A melt compensates each charge and these cells don't, and the errors follow the defect's charge, by about 1 eV for each unit.", "warnings": ["Some of these results are doubtful; see the notes after them."], "definitions": "A level is the Fermi level at which two relaxed charges are equal in energy, whatever barrier lies between them. A vertical level keeps the atoms of its first charge, and has no attraction between electron and hole. Each method's edges are its own highest filled and lowest empty levels of the same cell with nothing added. They can be tail states, and they and the film's own traps can lie on the miscoordinated atoms that a fast quench leaves. U is the level at which a charge gains an electron less that at which it loses one. It is given only at sites where every carrier is on or beside the defect, so its mean needn't be the difference of the mean levels. A carrier counts as spread if under about half of it lies in a sphere of 15 atoms' volume. So small a cell can't hold a shallow, hydrogen-like state. A state with no unpaired electron is spin-restricted. Each method has its own state of each charge, which is the lowest that it found, except that one with a spread carrier has to be 0.7 eV lower to count, and one with a carrier trapped elsewhere 0.5 eV. Charges that weren't tried can be lower, as the film itself can trap further carriers. A bond is any contact within 0.45 Å of the covalent radii's sum that no third atom bridges at over 80°. Formation energies have the Fermi level at the method's own valence edge, and exchange atoms with N₂ molecules. They leave out what the glass itself gained, where undoing the defect shows a gain. That as first relaxed is of the vacancy where it was made, with no search. An atom's spin or share is that in its Voronoi cell.", "charges_tried": ["+2", "+1", "0", "−1"], "charges_left_out_as_too_large_for_the_cell": ["+3"], "site": "6 of 6", "place_angstrom": [2.62, 10.43, 1.35], "bonds_of_the_N_that_was_there_in_r2scan": "Si at 1.74, Si at 1.77, Si at 1.77 Å", "the_host_cells_atoms_by_number_of_bonds_in_r2scan": {"N": {"2": 1, "3": 19}, "O": {"2": 50}, "Si": {"3": 1, "4": 39}}, "structure_before_relaxing_made_from_the_r2scan_host": {"lattice_angstrom": [[11.639, 0.125, -0.219], [0.125, 11.409, -0.137], [-0.219, -0.137, 11.221]], "positions_angstrom": {"N1": [8.12, 10.41, 4.03], "N2": [9.36, 0.56, 6.52], "N3": [5.11, 6.68, 9.82], "N4": [4.92, 9.62, 1.82], "N5": [10.39, 4.58, 4.05], "N6": [7.69, 3.04, 0.42], "N7": [8.94, 5.2, 1.93], "N8": [-0.1, 7.8, 9.24], "N9": [3.77, 2.01, 8.81], "N10": [6.03, 2.82, 7.15], "N11": [6.72, 1.04, 2.52], "N12": [0.15, 7.5, 0.45], "N13": [10.82, 1.34, 8.37], "N14": [5.14, 2.8, 1.83], "N15": [5.77, 8.65, 4.25], "N16": [9.09, 8.79, 10.3], "N17": [6.52, 9.17, 8.76], "N18": [7.24, 10.09, 6.27], "N19": [10.32, 3.21, 6.05], "O20": [1.63, 0.79, 9.92], "O21": [9.0, 10.52, 8.47], "O22": [10.14, 2.74, 1.54], "O23": [1.78, 6.83, 2.58], "O24": [3.99, 0.15, 11.02], "O25": [11.39, 1.98, 3.76], "O26": [6.8, 8.66, 0.02], "O27": [10.94, 6.97, 2.81], "O28": [6.47, 1.94, 9.36], "O29": [1.51, 8.33, 7.02], "O30": [6.81, 4.61, 9.1], "O31": [7.72, 3.83, 5.15], "O32": [6.71, 7.11, 2.31], "O33": [9.65, 4.24, 10.77], "O34": [1.25, 3.5, 5.06], "O35": [3.26, 4.7, 9.05], "O36": [4.26, 7.05, 2.67], "O37": [3.21, 3.71, 6.64], "O38": [8.88, 7.87, 1.41], "O39": [0.13, 2.66, 10.81], "O40": [3.54, 6.96, 7.78], "O41": [3.2, 2.75, 0.05], "O42": [8.24, 10.43, 1.23], "O43": [1.72, 5.82, 6.23], "O44": [9.09, 5.71, 6.29], "O45": [4.17, 9.08, 10.32], "O46": [1.31, 2.94, 8.44], "O47": [11.62, 4.85, 1.42], "O48": [5.34, 0.11, 7.84], "O49": [7.44, 6.06, 0.03], "O50": [4.67, 9.39, 6.62], "O51": [8.29, 7.85, 5.11], "O52": [3.16, 5.06, 4.18], "O53": [0.12, 10.09, -0.1], "O54": [5.31, 2.63, 4.48], "O55": [4.01, 0.62, 3.23], "O56": [0.45, 9.22, 2.4], "O57": [0.14, 0.42, 1.9], "O58": [3.25, 4.86, 1.61], "O59": [8.62, 7.87, 7.78], "O60": [3.39, 7.6, 5.29], "O61": [9.38, 0.69, 2.84], "O62": [10.71, 7.83, 6.32], "O63": [7.2, 1.27, 5.3], "O64": [5.22, 4.52, -0.13], "O65": [11.38, 10.12, 7.49], "O66": [0.38, 5.12, 10.25], "O67": [3.37, 9.87, 4.19], "O68": [2.34, 6.84, 10.17], "O69": [8.63, 2.96, 8.0], "Si70": [11.46, 4.39, -0.17], "Si71": [0.51, 1.89, 9.44], "Si72": [4.17, 3.78, 0.84], "Si73": [3.1, 5.95, 2.8], "Si74": [10.68, 1.49, 2.4], "Si75": [2.38, 4.53, 5.5], "Si76": [6.56, 2.73, 5.54], "Si77": [10.83, 8.68, 10.42], "Si78": [4.06, 10.2, 0.36], "Si79": [3.13, 1.33, 10.28], "Si80": [7.97, 6.51, 1.48], "Si81": [9.78, 2.12, 7.2], "Si82": [5.96, 10.03, 7.37], "Si83": [7.32, 9.12, 4.83], "Si84": [7.12, 3.17, 8.47], "Si85": [9.25, 4.4, 5.37], "Si86": [10.52, 5.41, 2.57], "Si87": [3.54, 6.28, 9.24], "Si88": [11.34, 3.29, 4.67], "Si89": [5.46, 8.11, 2.62], "Si90": [0.43, 7.6, 2.13], "Si91": [8.14, 11.36, 5.52], "Si92": [6.05, 5.34, 10.33], "Si93": [9.06, 3.79, 0.85], "Si94": [4.32, 8.9, 5.12], "Si95": [8.29, 9.09, 8.79], "Si96": [2.52, 7.18, 6.57], "Si97": [2.87, 3.36, 8.21], "Si98": [8.32, 9.03, 0.45], "Si99": [0.73, 6.69, 10.3], "Si100": [0.03, 8.41, 7.64], "Si101": [8.13, 11.3, 2.59], "Si102": [9.18, 7.32, 6.36], "Si103": [0.88, 10.41, 1.33], "Si104": [5.59, 8.34, 9.97], "Si105": [10.26, 11.23, 7.73], "Si106": [6.69, 2.3, 1.39], "Si107": [5.2, 1.7, 3.16], "Si108": [5.31, 1.65, 8.22], "Si109": [3.7, 10.49, 2.74]}}, "gap_in_hse06_ev": 5.7, "gap_in_r2scan_ev": 4.69, "levels": [{"charges": "+2/+1", "above_valence_edge_in_hse06_ev": 0.59, "below_conduction_edge_in_hse06_ev": 5.11, "above_valence_edge_in_r2scan_ev": -0.06}, {"charges": "+1/0", "above_valence_edge_in_hse06_ev": 3.21, "below_conduction_edge_in_hse06_ev": 2.49, "above_valence_edge_in_r2scan_ev": 2.38}, {"charges": "0/−1", "above_valence_edge_in_hse06_ev": 3.51, "below_conduction_edge_in_hse06_ev": 2.19, "above_valence_edge_in_r2scan_ev": 2.89}], "vertical_levels": [{"from_charge": "+2", "to_charge": "+1", "above_valence_edge_in_hse06_ev": 4.17, "below_conduction_edge_in_hse06_ev": 1.53}, {"from_charge": "0", "to_charge": "+1", "above_valence_edge_in_hse06_ev": 0.46, "below_conduction_edge_in_hse06_ev": 5.24}, {"from_charge": "0", "to_charge": "−1", "above_valence_edge_in_hse06_ev": 5.24, "below_conduction_edge_in_hse06_ev": 0.46}], "u_by_charge_in_hse06_ev": {"+1": 2.62, "0": 0.3}, "neutral_formation_energy_as_first_relaxed_in_hse06_ev": 4.87, "neutral_formation_energy_as_first_relaxed_in_r2scan_ev": 4.99, "states_in_hse06": [{"charge": "+2", "unpaired_electrons": 1, "carriers": "on or beside the defect", "lowest_of_the_charges_tried_at_fermi_levels": "below 0.59 eV", "formation_energy_in_hse06_ev": 0.71, "formation_energy_in_r2scan_ev": 2.21, "correction_included_in_hse06_ev": 0.9, "atoms_with_most_spin": [{"atom": "Si103", "spin": 0.7, "from_where_the_vacancy_was_made_angstrom": 2.1, "bonds": "O at 1.62, O at 1.65, O at 1.65 Å"}], "unpaired_electrons_tried_in_either_method": [1], "starts": {"HSE06": 1, "r²SCAN": 21}, "largest_force_ev_per_angstrom": 0.022, "relaxed_positions_of_atoms_that_moved_over_0.15_angstrom": {"N4": [4.68, 9.61, 1.76], "N5": [10.22, 4.53, 4.09], "N6": [7.74, 2.84, 0.45], "N7": [8.67, 5.25, 1.88], "N8": [-0.16, 7.95, 9.26], "N11": [6.58, 0.96, 2.52], "N14": [5.21, 2.9, 1.94], "N17": [6.62, 9.06, 8.64], "O20": [1.66, 0.81, 10.1], "O21": [9.17, 10.39, 8.48], "O22": [10.16, 3.12, 1.68], "O23": [1.64, 6.53, 2.69], "O24": [4.14, 0.12, 11.13], "O26": [6.54, 9.15, -0.04], "O27": [10.73, 6.89, 2.74], "O29": [1.56, 8.25, 7.14], "O32": [6.34, 7.03, 2.03], "O36": [4.02, 7.16, 2.79], "O38": [8.54, 8.01, 1.51], "O40": [3.64, 6.85, 7.69], "O41": [3.35, 2.73, 0.1], "O42": [8.27, 10.58, 1.2], "O45": [4.23, 9.15, 10.06], "O47": [11.49, 5.16, 1.27], "O49": [7.47, 6.27, -0.17], "O53": [-0.04, 10.13, 0.03], "O54": [5.24, 2.49, 4.57], "O55": [3.86, 0.7, 3.04], "O56": [2.14, 10.54, 1.81], "O57": [-0.08, 0.74, 1.71], "O61": [9.21, 1.0, 2.79], "O65": [11.5, 10.18, 7.35], "O66": [0.22, 5.23, 10.12], "O68": [2.3, 6.82, 10.01], "Si70": [11.33, 4.47, -0.34], "Si74": [10.57, 1.73, 2.41], "Si78": [4.88, 10.12, 0.16], "Si80": [7.76, 6.59, 1.38], "Si86": [10.16, 5.36, 2.66], "Si89": [5.29, 8.11, 2.61], "Si90": [0.29, 6.67, 1.87], "Si98": [8.2, 9.19, 0.46], "Si103": [0.52, 10.61, 1.51], "Si104": [5.59, 8.3, 9.75], "Si109": [3.5, 10.57, 2.69]}}, {"charge": "+1", "unpaired_electrons": 0, "carriers": "on or beside the defect", "lowest_of_the_charges_tried_at_fermi_levels": "above 0.59 eV and below 3.21 eV", "formation_energy_in_hse06_ev": 1.29, "formation_energy_in_r2scan_ev": 2.15, "correction_included_in_hse06_ev": 0.21, "shortest_new_or_shortened_unbridged_contacts_between_the_films_cations": ["Si78–Si104 at 2.50 Å"], "unpaired_electrons_tried_in_either_method": [0, 2], "starts": {"HSE06": 1, "r²SCAN": 35}, "largest_force_ev_per_angstrom": 0.017, "relaxed_positions_of_atoms_that_moved_over_0.15_angstrom": {"N4": [4.79, 9.44, 1.78], "N6": [7.83, 3.1, 0.22], "N11": [7.21, 1.26, 2.54], "N14": [5.35, 2.65, 1.74], "N15": [5.68, 8.95, 4.11], "N17": [6.45, 9.27, 8.87], "O22": [10.21, 2.6, 1.47], "O23": [1.88, 6.75, 2.4], "O24": [3.98, -0.05, 10.89], "O32": [6.79, 7.05, 2.44], "O33": [9.8, 4.26, 10.75], "O34": [1.27, 3.35, 5.08], "O36": [4.35, 6.85, 2.76], "O41": [3.31, 2.58, 0.1], "O42": [8.04, 10.33, 1.31], "O44": [9.22, 5.81, 6.23], "O45": [2.25, 9.93, 11.8], "O50": [4.72, 9.27, 6.71], "O51": [8.1, 7.87, 5.12], "O53": [-0.13, 10.1, -0.09], "O54": [5.51, 2.84, 4.39], "O55": [4.77, 0.44, 3.43], "O56": [0.69, 9.19, 2.3], "O57": [0.53, 0.42, 1.81], "O58": [3.35, 4.65, 1.67], "O59": [8.43, 7.83, 7.78], "O61": [9.79, 0.25, 2.52], "O62": [10.52, 8.1, 6.32], "O67": [3.47, 10.03, 4.34], "O68": [2.3, 6.99, 10.06], "Si72": [4.27, 3.64, 0.84], "Si74": [10.91, 1.37, 2.26], "Si76": [6.63, 2.86, 5.58], "Si78": [4.06, 9.97, 0.18], "Si89": [5.46, 7.96, 2.56], "Si93": [9.21, 3.75, 0.79], "Si94": [4.22, 8.91, 5.25], "Si101": [8.38, 11.29, 2.56], "Si103": [0.94, 10.32, 1.13], "Si104": [5.45, 8.44, 10.09], "Si106": [6.93, 2.33, 1.25], "Si107": [5.65, 1.77, 3.18], "Si109": [4.65, 10.29, 3.24]}}, {"charge": "0", "unpaired_electrons": 1, "carriers": "on or beside the defect", "lowest_of_the_charges_tried_at_fermi_levels": "above 3.21 eV and below 3.51 eV", "formation_energy_in_hse06_ev": 4.5, "formation_energy_in_r2scan_ev": 4.53, "shortest_new_or_shortened_unbridged_contacts_between_the_films_cations": ["Si78–Si104 at 2.50 Å"], "atoms_with_most_spin": [{"atom": "Si109", "spin": 0.64, "from_where_the_vacancy_was_made_angstrom": 2.0, "bonds": "O at 1.62, O at 1.63, N at 1.77 Å"}], "other_minima": [{"uncorrected_energy_over_this_in_hse06_ev": 0.36, "unpaired_electrons": 1}], "unpaired_electrons_tried_in_either_method": [1], "starts": {"HSE06": 2, "r²SCAN": 47}, "largest_force_ev_per_angstrom": 0.018, "relaxed_positions_of_atoms_that_moved_over_0.15_angstrom": {"N4": [4.67, 9.5, 1.82], "N6": [7.78, 3.09, 0.29], "N11": [7.09, 1.21, 2.56], "N14": [5.3, 2.68, 1.76], "N16": [8.95, 8.69, 10.31], "O23": [1.84, 6.73, 2.42], "O24": [3.95, -0.05, 10.9], "O36": [4.3, 6.91, 2.73], "O41": [3.3, 2.6, 0.08], "O44": [9.23, 5.77, 6.27], "O45": [2.16, 9.88, 11.63], "O53": [-0.21, 10.09, -0.1], "O54": [5.5, 2.85, 4.4], "O55": [4.57, 0.53, 3.5], "O56": [0.69, 9.19, 2.28], "O57": [0.45, 0.4, 1.76], "O58": [3.32, 4.68, 1.66], "O61": [9.72, 0.35, 2.65], "O62": [10.62, 8.01, 6.33], "O67": [3.44, 9.99, 4.36], "O68": [2.29, 6.96, 10.08], "Si74": [10.88, 1.38, 2.26], "Si77": [10.67, 8.62, 10.41], "Si78": [4.03, 9.95, 0.18], "Si101": [8.32, 11.28, 2.59], "Si103": [0.91, 10.31, 1.08], "Si104": [5.44, 8.45, 10.1], "Si106": [6.87, 2.31, 1.3], "Si107": [5.54, 1.76, 3.2], "Si109": [3.85, 10.62, 2.92]}}, {"charge": "−1", "unpaired_electrons": 0, "carriers": "on or beside the defect", "lowest_of_the_charges_tried_at_fermi_levels": "above 3.51 eV", "formation_energy_in_hse06_ev": 8.01, "formation_energy_in_r2scan_ev": 7.42, "correction_included_in_hse06_ev": 0.39, "shortest_new_or_shortened_unbridged_contacts_between_the_films_cations": ["Si78–Si109 at 2.39 Å", "Si78–Si103 at 2.58 Å"], "unpaired_electrons_tried_in_either_method": [0], "starts": {"HSE06": 1, "r²SCAN": 32}, "largest_force_ev_per_angstrom": 0.02, "relaxed_positions_of_atoms_that_moved_over_0.15_angstrom": {"N4": [5.82, 9.2, 2.31], "N6": [7.83, 3.08, 0.27], "N7": [9.15, 5.11, 1.85], "N11": [7.11, 1.16, 2.5], "N14": [5.31, 2.63, 1.67], "N15": [5.93, 8.19, 4.73], "N16": [8.99, 8.66, 10.33], "O20": [1.58, 0.81, 9.78], "O22": [10.21, 2.56, 1.46], "O23": [1.99, 6.79, 2.36], "O24": [3.74, 0.18, 11.03], "O27": [11.17, 6.94, 2.77], "O29": [1.54, 8.36, 7.17], "O32": [6.95, 6.58, 2.74], "O33": [9.81, 4.22, 10.73], "O34": [1.23, 3.45, 5.21], "O36": [4.48, 6.81, 2.88], "O45": [4.07, 9.13, 10.61], "O47": [11.77, 4.76, 1.42], "O49": [7.37, 6.02, 0.17], "O51": [8.53, 7.97, 5.11], "O53": [-0.1, 10.08, -0.14], "O54": [5.44, 2.73, 4.34], "O55": [4.59, 0.39, 3.22], "O56": [0.84, 9.2, 2.21], "O57": [0.42, 0.39, 1.8], "O58": [3.42, 4.7, 1.71], "O61": [9.71, 0.38, 2.82], "O67": [3.76, 9.76, 4.01], "Si73": [3.22, 5.85, 2.82], "Si74": [10.87, 1.35, 2.32], "Si78": [3.55, 10.35, 0.45], "Si80": [8.05, 6.35, 1.59], "Si86": [10.68, 5.39, 2.54], "Si89": [5.81, 7.72, 3.04], "Si90": [0.62, 7.58, 2.05], "Si93": [9.23, 3.72, 0.79], "Si101": [8.32, 11.23, 2.6], "Si103": [1.04, 10.37, 1.03], "Si104": [5.46, 8.42, 10.12], "Si106": [6.9, 2.28, 1.26], "Si107": [5.52, 1.67, 3.1], "Si109": [4.56, 10.21, 2.62]}}], "notes_on_the_results": {"warnings": ["HSE06 often shares a hole between two O in silica, as at five of our six sites of Al there, where spin resonance finds it on one.", "In Si₃N₄, in both HSE06 and r²SCAN, a longer search lowered a few sites of defects in place of N by 2 eV or more, as the network rebonded about them, so these formation energies are the least settled."]}}